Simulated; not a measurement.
{"formula": "BaGa2SiSe6", "space_group": "P1", "property": "effective masses", "method": {"name": "r²SCAN+rVV10 without spin–orbit coupling or phonons, as the bare bands' conductivity masses, averaged over each edge's carriers at 300 K", "program": "The DFT code and BoltzTraP2 26.3.1", "known_error": "In our tests against HSE06 with spin–orbit coupling, r²SCAN's mean masses were 8% off for the electrons of 12 semiconductors and 13% off for the holes of nine, which were mostly too light."}, "notes": ["A carrier's mass is the harmonic mean over directions.", "The distance to the next band is the least at one k-point, among the states within 0.1 eV of the edge.", "Coordinates of k are in the reciprocal axes of the conventional cell.", "The remaining notes are on the crystal's structure and ground state.", "The gap in r²SCAN+rVV10 is typically 20 to 30% too narrow, by our tests."], "caution": "Some of these results are doubtful; see the notes after them.", "structure": {"cell": {"a": 6.411, "b": 6.518, "c": 6.644, "alpha": 98.99, "beta": 103.7, "gamma": 98.1}, "sites": [["Ba", "1a", 0, 0, 0], ["Ga", "1a", 0.5352, 0.395, 0.8318], ["Ga", "1a", 0.7988, 0.5354, 0.423], ["Si", "1a", 0.3809, 0.8255, 0.5637], ["Se", "1a", 0.1252, 0.5983, 0.2958], ["Se", "1a", 0.244, 0.131, 0.5821], ["Se", "1a", 0.4367, 0.7412, 0.8892], ["Se", "1a", 0.5724, 0.2576, 0.1487], ["Se", "1a", 0.6999, 0.8804, 0.4719], ["Se", "1a", 0.8844, 0.4487, 0.7651]], "relaxed_in": "r²SCAN+rVV10", "starting_structure": "a calculated one from the Materials Project"}, "values": {"electron_mass_mₑ": 0.49, "electron_masses_by_direction_mₑ": {"at 18° from the normal to the ac plane": 0.21, "at 24° from [01−1]": 1.1, "at 5° from a": 1.7}, "electron_density_of_states_mass_mₑ": 0.71, "effective_density_of_conduction_states_at_300_K_per_cm3": 1.5e+19, "conduction_bottom_at": "zone-boundary point k = (0, 0.5, −0.5)", "distance_to_the_next_conduction_band_eV": 0.32, "hole_mass_mₑ": 1.3, "hole_masses_by_direction_mₑ": {"at 21° from the normal to the ac plane": 0.66, "at 24° from [1−11]": 2.1, "at 18° from [10−1]": 2.5}, "hole_density_of_states_mass_mₑ": 3.2, "effective_density_of_valence_states_at_300_K_per_cm3": 1.4e+20, "valence_top_at": "near k = (0.27, 0.29, 0.24)", "distance_to_the_next_valence_band_eV": 0.12}, "ground_state": {"method": "r²SCAN+rVV10", "program": "dft", "energy_above_hull_meV_per_atom": 0, "magnetic_order": "none"}, "notes_on_the_results": {"notes": ["HSE06 puts the valence top at Γ, so the holes' masses may differ from these."]}, "run_times": {"this_property": ["r²SCAN+rVV10 single point with band energies, 5 runs (10 atoms, 48 k-points): from 18 s (bands at 122 k-points) to 29 s (bands at 320 k-points) on 16 vCPUs (AMD EPYC), summing to 1.9 min.", "r²SCAN+rVV10 single point with band energies (10 atoms, 48 k-points, bands at 1 k-point): 14 s on 4 vCPUs (AMD EPYC).", "BoltzTraP2, band interpolation and Boltzmann transport (10 atoms, 5 bands, 634 irreducible k-points): 14 s on 4 vCPUs (AMD EPYC).", "Together these used 32 vCPU-minutes."]}}